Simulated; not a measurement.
{"material": "amorphous SiO₂/largely crystalline HfO₂ with an oxide layer of 50% Ra and 50% Th", "family": "dipole layers between amorphous silica and largely crystalline hafnia", "design": {"dopant": "Ra", "codopant": "Th", "share": 50}, "added_cations_1e14_per_cm2": {"Ra": 3.63, "Th": 3.63}, "method": "Learned potentials made this structure. NEP89 quenched the two films, and PET-MAD relaxed them, and then, with every mass set to 25 u, melted the middle of the stack at 5000 K, held it at 3200 K for 4.5 ps, cooled it to 1400 K in 9 ps and then to 100 K, and relaxed it. r²SCAN at 500 eV (PAW, Γ point, dipole correction) then relaxed it for up to 12 steps, towards 0.12 eV/Å. Atoms tagged 0 stayed where the potentials put them, and those tagged 2 moved as one body. The undoped stacks' and crystalline oxides' values were calculated beforehand in the DFT code, with the same PAW files. A threshold shift is the vacuum step of a blank, which is the same stack with a layer of HfO₂, less this stack's.", "check_against_measurements": "This method missed its check: for six elements, differences between mean shifts were 0.32 V off, where 0.25 was allowed and predicting no change gives 0.44. That supports a large change's direction, and not its size. The other quantities are unchecked. No measured shift was compared for Ra. No measured shift was compared for Th.", "limits": "There is no silicon channel, gate metal or fixed charge, and the layer was put at the interface by hand. The potentials have no explicit long-range electrostatics. PET-MAD's energies favour large dipoles more than r²SCAN's do, so it probably exaggerates differences between layers. The slab's free faces can set its gap. The melt's height is fixed by an assumed volume for each oxide, which the added thickness mostly repeats.", "note": "This is one small glass. Its step scatters from glass to glass by 0.6 to 1.2 V, depending on the layer, so only the mean of many is a prediction. A state's shares are as the DFT code divides it among the atoms, and another division would give other shares.", "zero_of_the_shifts": "The blank only adds HfO₂ to HfO₂, which should shift nothing, yet its vacuum step lies 0.26 ± 0.05 V from that of the stack with no layer, for an unknown cause. So the zero of these shifts is unsure by about that much, and those from the blank were mostly more negative than the measured ones.", "threshold_shift_of_all_cells_V": {"mean": -0.759, "standard_error": 0.076, "cells": 128, "mean_from_the_stack_with_no_layer": -0.494}, "r2SCAN": {"vacuum_step_hafnia_less_silica_eV": -0.632, "slab_gap_eV": 4.326, "highest_filled_state_shares": {"O": 0.93, "Si": 0.0, "Hf": 0.04, "Ra": 0.02, "Th": 0.0}, "lowest_empty_state_shares": {"O": 0.49, "Si": 0.05, "Hf": 0.06, "Ra": 0.04, "Th": 0.36}, "threshold_shift_V": -1.223, "largest_force_left_eV_per_angstrom": 0.936, "dopants": {"Ra": {"effective_coordination_number": 6.3, "oxygen_bond_angstrom": 2.833, "share_of_its_oxygens_on_Si": 0.21, "share_of_its_oxygens_on_Hf": 0.83}, "Th": {"effective_coordination_number": 5.17, "oxygen_bond_angstrom": 2.302, "share_of_its_oxygens_on_Si": 0.52, "share_of_its_oxygens_on_Hf": 0.48}}, "Si_O_Si_bridges": 43, "oxygens_on_one_Si": 11, "O_O_bonds": 0}, "structure_from_the_learned_potentials": {"cell_angstrom": [10.5, 10.5, 30.0], "elements": "O O O O O O O O O O Si O O Si O Si O Si Si Si O O Si O Si Si O O O O O O O O O Si Si Si Si O O O O Si Si Si Si O O O O O O Si O Si Si Si O Si Si O O O Si O O O O O O O Hf O O Hf O O O Hf Hf O Hf O Hf Hf Hf Hf O Hf O O Hf O O O Hf Hf Hf O O O O O O O O O O O O Hf Hf O Hf Hf O O O Hf O O Hf O O O O O Hf O O O O O O Hf O O Hf O O O O Hf O Ra O O Th O O Ra Ra Th O O Th O O Th Ra O O O", "tags": "00000010100110011001011100111000000101111111001101010010101110101011111111121122221111221121212211222221111222121122121111112121212212212211222211111111111111111111", "positions_angstrom": [[5.554, 1.892, 6.267], [6.562, 4.452, 5.759], [10.26, 9.547, 7.705], [0.335, 1.472, 8.823], [4.855, 10.169, 7.632], [3.696, 0.195, 5.291], [8.356, 1.044, 16.642], [0.95, 10.071, 5.378], [1.928, 0.477, 11.914], [6.982, 8.707, 7.733], [5.445, 3.518, 6.561], [5.753, 0.268, 15.243], [4.306, 1.475, 12.056], [2.313, 3.588, 6.195], [0.058, 5.784, 7.97], [3.41, 7.671, 9.607], [2.927, 7.441, 14.239], [0.138, 5.9, 6.356], [1.889, 1.726, 8.427], [6.439, 6.976, 13.098], [4.656, 7.613, 8.537], [1.947, 7.234, 9.04], [3.416, 7.219, 12.638], [8.115, 3.812, 9.519], [2.177, 0.62, 5.751], [10.296, 10.442, 9.033], [5.841, 5.433, 12.818], [2.742, 5.628, 12.69], [6.624, 3.344, 11.677], [8.821, 9.131, 5.674], [3.919, 3.954, 6.104], [5.776, 3.847, 8.151], [0.394, 7.495, 6.006], [2.238, 0.575, 7.36], [6.264, 9.827, 5.491], [7.32, 10.482, 10.365], [7.304, 8.705, 6.119], [2.89, 1.773, 11.411], [0.717, 6.205, 9.434], [10.254, 6.487, 13.105], [8.842, 10.331, 9.766], [6.246, 5.486, 10.195], [3.255, 9.279, 9.998], [2.58, 4.595, 11.456], [7.601, 5.665, 6.201], [6.919, 4.729, 8.955], [9.45, 7.266, 11.942], [7.539, 10.479, 11.984], [7.612, 5.646, 7.824], [3.785, 6.903, 10.951], [9.173, 5.46, 5.755], [9.073, 2.329, 11.424], [2.057, 3.175, 7.743], [10.387, 9.056, 6.162], [0.693, 9.719, 10.183], [5.102, 0.3, 6.147], [5.618, 4.649, 11.432], [5.566, 8.991, 8.497], [1.517, 5.044, 10.289], [2.058, 9.574, 11.041], [7.757, 2.72, 10.625], [7.103, 7.134, 5.664], [7.792, 7.13, 12.098], [1.957, 2.213, 5.329], [9.451, 1.276, 15.468], [1.336, 4.87, 5.845], [6.134, 9.478, 9.947], [8.564, 1.703, 14.095], [9.647, 2.299, 18.683], [10.054, 6.849, 10.437], [2.793, 1.663, 9.774], [6.937, 1.497, 9.939], [7.682, 2.67, 17.912], [2.548, 7.104, 18.713], [8.244, 6.904, 21.107], [1.269, 7.132, 23.177], [4.782, 4.658, 20.766], [8.737, 4.382, 20.753], [8.269, 5.766, 24.652], [10.019, 4.466, 24.281], [4.772, 1.882, 23.18], [4.772, 5.763, 24.649], [9.995, 2.812, 20.526], [6.75, 3.248, 19.734], [3.037, 0.641, 20.533], [0.83, 6.848, 17.488], [6.517, 9.715, 24.279], [6.522, 4.47, 24.279], [9.973, 7.132, 18.892], [5.822, 8.152, 19.727], [6.518, 8.243, 22.887], [1.172, 1.686, 21.038], [1.268, 1.881, 23.181], [3.235, 4.585, 18.77], [1.268, 8.572, 24.702], [8.267, 0.513, 24.656], [6.82, 5.139, 20.667], [10.02, 5.983, 20.544], [10.017, 9.717, 24.28], [3.02, 2.992, 22.895], [10.02, 2.993, 22.893], [8.266, 8.572, 24.699], [4.773, 3.323, 24.706], [1.296, 6.842, 21.094], [3.145, 2.85, 16.294], [4.554, 7.209, 20.992], [5.06, 8.327, 17.912], [4.766, 0.513, 24.651], [10.019, 8.242, 22.889], [3.019, 8.244, 22.889], [6.486, 6.328, 19.16], [8.269, 7.131, 23.174], [3.075, 5.931, 20.345], [1.204, 5.096, 16.722], [4.768, 7.131, 23.175], [3.02, 4.466, 24.282], [4.77, 1.837, 21.023], [1.27, 5.762, 24.65], [2.022, 9.856, 19.414], [6.457, 0.78, 20.346], [5.443, 2.856, 14.827], [6.1, 1.12, 18.374], [3.149, 9.068, 17.938], [0.675, 4.389, 19.869], [8.27, 3.324, 24.706], [7.315, 9.502, 19.84], [10.016, 5.714, 22.694], [8.086, 4.233, 16.978], [8.269, 1.88, 23.181], [8.34, 1.534, 21.021], [1.269, 3.32, 24.709], [3.012, 0.465, 22.695], [0.044, 2.387, 15.824], [3.019, 5.716, 22.695], [10.015, 0.464, 22.696], [4.767, 1.644, 16.502], [4.769, 8.571, 24.703], [6.516, 0.465, 22.695], [4.658, 3.247, 19.328], [4.702, 9.926, 20.187], [1.266, 0.512, 24.654], [6.521, 5.715, 22.692], [6.522, 2.994, 22.892], [3.018, 9.718, 24.28], [3.111, 1.946, 19.017], [8.97, 4.781, 14.746], [10.163, 10.413, 14.779], [4.129, 4.196, 11.019], [1.467, 3.099, 17.608], [9.832, 8.823, 12.374], [2.161, 8.4, 12.163], [4.54, 5.298, 15.978], [9.944, 9.63, 20.281], [9.771, 0.543, 12.489], [5.528, 3.344, 17.474], [2.072, 3.093, 11.914], [6.08, 1.404, 13.443], [6.919, 6.998, 14.624], [1.781, 8.419, 16.6], [0.855, 8.2, 14.411], [7.311, 8.911, 16.452], [3.53, 0.15, 16.904], [10.074, 7.236, 15.885], [5.032, 7.796, 12.874]]}, "structure_after_r2SCAN": {"cell_angstrom": [10.5, 10.5, 30.0], "elements": "O O O O O O O O O O Si O O Si O Si O Si Si Si O O Si O Si Si O O O O O O O O O Si Si Si Si O O O O Si Si Si Si O O O O O O Si O Si Si Si O Si Si O O O Si O O O O O O O Hf O O Hf O O O Hf Hf O Hf O Hf Hf Hf Hf O Hf O O Hf O O O Hf Hf Hf O O O O O O O O O O O O Hf Hf O Hf Hf O O O Hf O O Hf O O O O O Hf O O O O O O Hf O O Hf O O O O Hf O Ra O O Th O O Ra Ra Th O O Th O O Th Ra O O O", "tags": "00000010100110011001011100111000000101111111001101010010101110101011111111121122221111221121212211222221111222121122121111112121212212212211222211111111111111111111", "positions_angstrom": [[5.554, 1.892, 6.267], [6.562, 4.452, 5.759], [10.26, 9.547, 7.705], [0.335, 1.472, 8.823], [4.855, 10.169, 7.632], [3.696, 0.195, 5.291], [8.055, 0.519, 16.424], [0.95, 10.071, 5.378], [1.958, 0.441, 11.912], [6.982, 8.707, 7.733], [5.445, 3.518, 6.561], [5.358, 0.0, 14.766], [4.328, 1.46, 11.944], [2.313, 3.588, 6.195], [0.058, 5.784, 7.97], [3.405, 7.651, 9.621], [2.848, 7.398, 14.232], [0.138, 5.9, 6.356], [1.889, 1.726, 8.427], [6.388, 6.616, 13.201], [4.656, 7.613, 8.537], [1.924, 7.196, 9.089], [3.4, 7.141, 12.669], [8.134, 3.798, 9.468], [2.177, 0.62, 5.751], [10.296, 10.442, 9.033], [5.76, 5.137, 12.799], [2.699, 5.579, 12.633], [6.584, 3.21, 11.494], [8.821, 9.131, 5.674], [3.919, 3.954, 6.104], [5.776, 3.847, 8.151], [0.394, 7.495, 6.006], [2.238, 0.575, 7.36], [6.264, 9.827, 5.491], [7.31, 10.44, 10.311], [7.304, 8.705, 6.119], [2.88, 1.74, 11.387], [0.694, 6.151, 9.461], [10.194, 6.288, 13.172], [8.838, 10.234, 9.738], [6.222, 5.456, 10.188], [3.223, 9.266, 9.976], [2.552, 4.54, 11.419], [7.601, 5.665, 6.201], [6.919, 4.729, 8.955], [9.379, 7.055, 12.01], [7.479, 10.444, 11.922], [7.612, 5.646, 7.824], [3.806, 6.911, 10.965], [9.173, 5.46, 5.755], [9.074, 2.183, 11.332], [2.057, 3.175, 7.743], [10.387, 9.056, 6.162], [0.672, 9.73, 10.214], [5.102, 0.3, 6.147], [5.569, 4.523, 11.346], [5.566, 8.991, 8.497], [1.49, 4.951, 10.243], [2.057, 9.526, 11.06], [7.792, 2.637, 10.512], [7.103, 7.134, 5.664], [7.735, 6.869, 12.202], [1.957, 2.213, 5.329], [9.238, 0.922, 15.402], [1.336, 4.87, 5.845], [6.109, 9.446, 9.945], [8.513, 1.542, 14.018], [9.373, 1.583, 18.771], [10.003, 6.69, 10.481], [2.788, 1.649, 9.755], [7.001, 1.428, 9.753], [7.41, 1.85, 17.952], [2.362, 6.359, 18.908], [7.931, 5.97, 21.252], [0.951, 6.206, 23.329], [4.441, 3.763, 20.912], [8.432, 3.503, 20.81], [7.951, 4.84, 24.804], [9.701, 3.541, 24.433], [4.453, 0.957, 23.332], [4.453, 4.837, 24.801], [9.701, 1.952, 20.657], [6.401, 2.424, 19.789], [2.649, -0.221, 20.626], [0.638, 6.347, 17.653], [6.199, 8.79, 24.431], [6.204, 3.544, 24.432], [9.774, 6.327, 19.072], [5.514, 7.271, 19.884], [6.2, 7.317, 23.039], [0.832, 0.777, 21.213], [0.95, 0.955, 23.333], [2.989, 3.775, 18.849], [0.95, 7.646, 24.854], [7.949, -0.412, 24.808], [6.495, 4.242, 20.811], [9.721, 5.118, 20.672], [9.699, 8.791, 24.432], [2.702, 2.067, 23.047], [9.701, 2.067, 23.045], [7.948, 7.647, 24.851], [4.454, 2.397, 24.858], [0.991, 5.976, 21.252], [2.546, 2.053, 16.2], [4.276, 6.32, 21.16], [4.894, 7.415, 17.995], [4.448, -0.412, 24.804], [9.701, 7.317, 23.042], [2.701, 7.318, 23.042], [6.138, 5.412, 19.299], [7.95, 6.205, 23.326], [2.767, 5.102, 20.462], [0.75, 4.543, 17.015], [4.45, 6.206, 23.327], [2.702, 3.541, 24.434], [4.473, 0.889, 21.106], [0.952, 4.836, 24.802], [1.642, 9.096, 19.418], [6.296, -0.1, 20.53], [5.109, 2.617, 14.848], [6.56, 0.043, 18.636], [3.092, 8.39, 18.125], [0.441, 3.52, 20.102], [7.952, 2.398, 24.858], [6.944, 8.536, 20.375], [9.698, 4.788, 22.846], [7.507, 3.454, 16.94], [7.951, 0.954, 23.333], [8.069, 0.716, 21.196], [0.95, 2.395, 24.861], [2.693, -0.461, 22.847], [-0.289, 2.026, 16.014], [2.701, 4.79, 22.847], [9.697, -0.461, 22.848], [4.234, 1.158, 16.119], [4.45, 7.645, 24.855], [6.198, -0.461, 22.847], [4.304, 2.356, 19.482], [4.219, 8.991, 20.058], [0.948, -0.413, 24.806], [6.203, 4.789, 22.844], [6.204, 2.068, 23.044], [2.699, 8.792, 24.432], [2.679, 1.173, 19.203], [9.08, 4.492, 15.059], [10.066, 10.164, 14.702], [4.072, 4.147, 10.894], [1.148, 2.512, 17.788], [9.721, 8.627, 12.357], [2.13, 8.354, 12.158], [5.116, 4.767, 16.538], [9.631, 8.733, 20.485], [9.733, 0.329, 12.407], [5.148, 2.115, 17.594], [2.065, 3.045, 11.919], [6.064, 1.438, 13.368], [6.842, 6.496, 14.724], [1.732, 7.829, 16.733], [0.765, 7.912, 14.571], [6.568, 8.722, 16.318], [3.823, -0.642, 17.049], [9.988, 6.862, 16.043], [5.051, 7.533, 12.974]]}, "run_times": ["melt and quench of 2 cells with the learned potential PET-MAD, 64 runs (164 atoms): 2,146 to 8,077 s each on 4 vCPUs (AMD EPYC, Intel Xeon).", "r²SCAN relaxation, 128 runs (164 atoms): 296 to 2,464 s each on 16 vCPUs (AMD EPYC, Intel Xeon).", "HSE06 single point, 4 runs (164 atoms): 992 to 1,272 s each on 16 vCPUs (Intel Xeon)."]}